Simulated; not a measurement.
{"compound": "Al(C4H14BN2)2H", "formula": "C8H29AlB2N4", "g_per_mol": 229.9, "ligands_with_charges_guessed_from_their_bond_lengths": {"C4H14BN2": "CN(C)[BH2-]N(C)C, bound by 2 N", "H": "[H-], bound by 1 H"}, "crystal": "The start is a measured structure (at 250 K, Hugh J. Cowley Mark S. Holt  Rebecca L. Melen  Jeremy M. Rawson Dominic S. Wrigh, 2011, doi:10.1039/c0cc05294a; COD 7106010). Some of its sites were disordered, and only one of each was kept. As it's used here, it's in Pnn2 and is made of molecules, with 2 C8H29AlB2N4 in a primitive cell.", "method": "Plane-wave PAW DFT in VASP 6.6.1, at 520 eV, without spin–orbit coupling. rev-vdW-DF2 relaxed the crystal, with its cell and in its starting symmetry unless a mode at Γ proved clearly unstable, and the free molecule. r²SCAN-D4, r²SCAN+rVV10 and, in all but the dearest crystals, PBE0-D4 are single points on those structures. The compound is taken to stay this crystal and to evaporate whole: melting, other crystal forms, the loss of a ligand and decomposition weren't calculated, so a value doesn't show that it can be sublimed. Each molecule is in a cube that keeps it over 9 Å from its images, with a dipole correction. The crystal's k-mesh is 3×2×2 for its energies, in a primitive cell of 6.4×10.1×11.4 Å. PBE0's exact exchange is cut off at 7 Å in both phases. No larger or smaller molecule was tried in the vapour. Every method shares rev-vdW-DF2's harmonic vibrations. The crystal has no thermal expansion or disorder, which overstates the entropy of sublimation and the pressure. The gas is ideal, with one conformer and any mirror image. Above its melting point the real pressure is the liquid's, which is lower. The vibrations come from finite differences, of 0.015 Å in the gas and 0.015 Å in the crystal, in a cell of 176 atoms at one k-point, with Phonopy and no dipole–dipole correction. Imaginary modes count as real, and none as under 8 cm⁻¹. By our own approximation, each group that can turn has a weak further spring, so that its entropy tends to a free rotor's and doesn't grow without limit.", "known_errors": ["In a check against measurements, rev-vdW-DF2 met our marks for enthalpies and temperatures, but missed our mark for changes between like compounds. They're mostly halides, carbonyls, cyclopentadienyls and β-diketonates, with no amide or alkoxide. Some vibrations, single points and gases' shapes were redone after its first scores.", "On 69 measured crystals the enthalpy's mean error was 13% in rev-vdW-DF2, 13% in r²SCAN-D4, 19% in r²SCAN+rVV10 and 11% in PBE0-D4, with biases of +8%, +3%, +17% and +3%. Part of that is the measurements', as two of one compound differ by 13% on average, in the 39 that have several. In rev-vdW-DF2 the change between 92 like pairs was off by 14 kJ/mol (81% of its mean size), with the right sign in 40 of the 53 changes of 10 kJ/mol or more.", "On 29, the kelvins at which a measured pressure is reached were off by 8%, 12%, 8% and 12%, in that order of methods, and the pressures by a mean 1.0, 1.6, 1.0 and 1.7 powers of ten. For the 16 metal-organics, hypothetical packings included, log10 of the calculated pressure over the measured one averaged +1.2, +1.9, +0.1 and +2.4, and 9 M(acac)3's entropies of sublimation were 12 to 20% too high, which r²SCAN+rVV10's high enthalpies offset.", "Hypothetical packings were off by 24% in 25 enthalpies and 15% in 6 temperatures, in rev-vdW-DF2. The worst temperature, ZrBr4's, was off by -44%.", "A second DFT program, our DFT code, repeated 44 early crystals' static energies on the same structures. It differed by a mean 1.5% in r²SCAN+rVV10, but was always lower in rev-vdW-DF2: by 4 to 7% for compounds with carbon, and by up to 18% for halides.", "In small crystals, 680 eV (six tested) or finer grids (five) moved the static energies by 0.6% at most. Another 3 Å on the least vacuum and the mesh's least repeat (eleven) moved them by up to 0.3%, or 2% in SbI3. A larger cell for the vibrations moved six crystals' entropies by up to 1.6%, and their lowest optical modes by up to 7%, but in 39 whose first cell had forces of over 0.04 eV/Å it moved the entropy by up to 6%, and in 17 of those a low mode by 10 to 58%. ", "For a random 30 early molecules of over 35 atoms, a longer search of the gas's shapes, from another seed, gained at most 0.6 kJ/mol (0.3% of the static energy). "], "spin": {"net_unpaired_electrons": "0", "about": "No other spin of the crystal's own molecule was calculated."}, "sublimation": [{"change": "Al(C4H14BN2)2H, crystal → Al(C4H14BN2)2H, gas", "static_energy_kJ_per_mol": {"rev-vdW-DF2": 110.1, "r²SCAN-D4": 96.0, "r²SCAN+rVV10": 108.6, "PBE0-D4": 93.1, "range": "17.0 kJ/mol, 17% of their mean size"}, "enthalpy_at_298_K_kJ_per_mol": {"rev-vdW-DF2": 106.6, "r²SCAN-D4": 92.5, "r²SCAN+rVV10": 105.1, "PBE0-D4": 89.6, "range": "17.0 kJ/mol, 17% of their mean size"}, "entropy_at_298_K_and_1_bar_J_per_mol_K": 195, "zero_point_change_kJ_per_mol": -0.9}], "vapour_pressure_over_the_crystal": {"°C": [25, 100, 150, 200], "log10_Pa": {"r²SCAN-D4": [-1.0, 2.2, 3.7, 4.9], "r²SCAN+rVV10": [0.4, 2.1], "PBE0-D4": [-0.5, 2.6, 4.1, 5.2]}, "K_at_which_it_is_133_Pa_(1_Torr)": {"rev-vdW-DF2": 429, "r²SCAN-D4": 371, "r²SCAN+rVV10": 423, "PBE0-D4": 359, "range": "70 K, 18% of their mean size"}}, "parts_of_the_first_static_energy_kJ_per_mol": {"parting_the_rigid_molecules_in_rev-vdW-DF2": 112.1, "their_relaxing_in_the_gas_in_rev-vdW-DF2": -2.0, "the_D4_term_of_r²SCAN-D4": 57.4, "the_D4_term_of_PBE0-D4": 87.1}, "in_rev-vdW-DF2": {"mean_bonds_Å": {"measured": {"Al–N": 2.012}, "relaxed_crystal": {"Al–N": 2.035}, "gas": {"Al–N": 2.039}}, "crystal": {"density_g_per_cm3": 1.052, "short_contacts_between_molecules_Å": {"H···H": 2.17, "B···H": 3.09, "C···H": 3.03}, "lowest_optical_modes_at_Γ_cm-1": "13i 28 40 43 47 59 61 70 71 72 74 105", "space_group": "Pnn2", "hall_symbol": "P 2 -2n", "cell_Å_and_degrees": [10.052, 11.368, 6.355, 90.0, 90.0, 90.0], "fractional_sites": "Al 0.0000 0.0000 0.3636; N 0.0175 0.1608 0.2416; N 0.2033 0.0264 0.3300; C 0.0048 0.1754 0.0104; C 0.9371 0.2525 0.3467; C 0.2838 0.9943 0.5152; C 0.2742 0.9848 0.1405; B 0.1683 0.1622 0.3224; H 0.1684 0.2007 0.5018; H 0.2407 0.2178 0.2043; H 0.8996 0.1767 0.9624; H 0.0547 0.1038 0.9250; H 0.0508 0.2593 0.9609; H 0.9800 0.3406 0.3160; H 0.9364 0.2377 0.5176; H 0.8340 0.2522 0.2877; H 0.2966 0.8981 0.5252; H 0.2340 0.0249 0.6587; H 0.3835 0.0357 0.5064; H 0.2908 0.8889 0.1462; H 0.3722 0.0287 0.1275; H 0.2175 0.0051 0.9974; H 0.0000 0.0000 0.6160"}, "gas": {"Al(C4H14BN2)2H": {"search": "The learned potential OrbMol-v2 relaxed 16 shaken starts, with any groups turned, and no other isomer tried. DFT relaxed the shape that it has in the crystal's start, and the potential's lowest. They ended within 0.3 kJ/mol.", "ligand_atoms_at_bonding_distance": "Al has 1 H and 4 N", "dipole_D": 2.82, "symmetry_within_0.3_Å": {"symmetry_number": 2, "is_chiral": true}, "lowest_modes_cm-1": "49 108 118 129 132 144 150 151 184 189 206 233", "structure_Å": "Al 0.394 -0.331 0.111; N 0.518 1.409 1.078; N 1.491 0.912 -1.149; N -0.925 -1.068 -1.193; N -1.040 -1.291 1.276; C -0.588 2.386 0.974; C 0.913 1.291 2.498; C 2.721 0.305 -1.695; C 0.849 1.685 -2.230; C -2.011 -0.203 -1.704; C -0.319 -1.790 -2.331; C -0.491 -2.178 2.321; C -2.185 -0.563 1.855; B 1.769 1.793 0.143; B -1.429 -2.079 -0.047; H 2.780 1.394 0.687; H 1.788 2.989 -0.100; H -0.760 -3.090 -0.120; H -2.629 -2.283 -0.136; H -1.430 2.100 1.624; H -0.955 2.452 -0.059; H -0.234 3.389 1.270; H 1.326 2.250 2.860; H 1.686 0.519 2.603; H 0.046 1.028 3.125; H 2.486 -0.320 -2.573; H 3.194 -0.321 -0.929; H 3.435 1.090 -2.008; H 0.607 1.037 -3.089; H 1.524 2.486 -2.582; H -0.076 2.162 -1.881; H -2.443 0.401 -0.894; H -2.819 -0.825 -2.127; H -1.639 0.477 -2.486; H -1.057 -2.476 -2.784; H 0.535 -2.384 -1.979; H 0.022 -1.084 -3.106; H -0.208 -1.593 3.213; H 0.396 -2.694 1.937; H -1.242 -2.931 2.623; H -1.875 0.028 2.733; H -2.969 -1.273 2.177; H -2.636 0.116 1.120; H 1.590 -1.335 0.446"}}}, "run_times": ["r²SCAN single point on a molecule, to choose its spin, in VASP (44 atoms): 62 s on 16 vCPUs (AMD EPYC).", "rev-vdW-DF2 relaxation of a crystal and its cell in VASP (88 atoms): 256 s on 16 vCPUs (AMD EPYC).", "rev-vdW-DF2 force constants of a crystal by finite differences in VASP, 2 runs (176 atoms): 3,346 to 4,343 s each on 16 vCPUs (AMD EPYC).", "phonons and free energies from the force constants, in Phonopy (88 atoms): 4 s on 4 vCPUs (AMD EPYC).", "single points on a crystal, up to r²SCAN+rVV10, in VASP (88 atoms): 279 s on 16 vCPUs (AMD EPYC).", "single points on a crystal, up to PBE0, in VASP (88 atoms): 1,256 s on 16 vCPUs (AMD EPYC).", "rev-vdW-DF2 single point on a molecule in its crystal's shape, in VASP (44 atoms): 104 s on 16 vCPUs (AMD EPYC).", "a search of a molecule's shapes, with the learned potential OrbMol-v2 (44 atoms): 62 s on 8 vCPUs (Intel Xeon).", "rev-vdW-DF2 relaxation of a molecule in VASP, 2 runs (44 atoms): 268 to 297 s each on 16 vCPUs (AMD EPYC).", "rev-vdW-DF2 force constants of a molecule by finite differences in VASP, 4 runs (44 atoms): 1,296 to 1,539 s each on 16 vCPUs (AMD EPYC, Intel Xeon).", "single points on a molecule, up to r²SCAN+rVV10, in VASP (44 atoms): 280 s on 16 vCPUs (AMD EPYC).", "single points on a molecule, up to PBE0, in VASP (44 atoms): 150 s on 16 vCPUs (AMD EPYC)."]}